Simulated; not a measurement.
{"formula": "AgNbO(SeO3)2", "space_group": "Cmcm", "property": "electronic permittivity and Born charges", "method": {"name": "HSE06 perturbation theory, with the ions held, on the structure from r²SCAN+rVV10", "program": "dft", "known_error": "In our tests of HSE06 on 19 crystals without moments, the electronic permittivity was typically 2% from the measured one, and at worst 35% too low."}, "notes": ["Those differ slightly, which adds to the error of any difference between the runs, and can by itself fail a check.", "The indices and the reflectance, at normal incidence, hold well below the gap and above the vibrations, and the polarisability is by Clausius and Mossotti's relation. A single permittivity is a mean over directions, and the single index and the reflectance follow from the mean electronic permittivity. The principal indices are listed lowest first, and the birefringence is their spread.", "Tensors have x along a and y in the plane of a and b, and a Born tensor is that of the atom at its site's listed position, with a row for each direction of the field. An element's sites are numbered in the structure's order.", "The remaining notes are on the crystal's structure and ground state.", "r²SCAN+rVV10 puts Cu's and Ag's filled d levels too high, so such a compound's gap is typically 0.8 to 1.5 eV too narrow, and can close."], "caution": "Some of these results are doubtful; see the notes after them.", "values": {"electronic_permittivity": 4.3, "refractive_index": 2.07, "principal_refractive_indices": [1.925, 2.067, 2.219], "birefringence": 0.293, "reflectance_below_the_gap": 0.122, "electronic_polarisability_Å3_per_formula_unit": 18.9, "electronic_permittivity_tensor": [[3.71, 0, 0], [0, 4.27, 0], [0, 0, 4.92]], "born_charges_e": [{"site": "Ag", "mean": 1.29, "tensor": [[1.26, 0, 0], [0, 1.17, 0.77], [0, 0.27, 1.43]]}, {"site": "Nb", "mean": 8.0, "tensor": [[6.42, 0, 0], [0, 6.83, -0.75], [0, -1.01, 10.75]]}, {"site": "Se", "mean": 3.58, "tensor": [[2.72, -0.39, 0], [-0.32, 4.0, 0], [0, 0, 4.01]]}, {"site": "O1", "mean": -3.33, "tensor": [[-1.16, 0, 0], [0, -1.36, 0], [0, 0, -7.47]]}, {"site": "O2", "mean": -1.59, "tensor": [[-1.22, 0.21, 0], [-0.81, -2.48, 0], [0, 0, -1.06]]}, {"site": "O3", "mean": -2.49, "tensor": [[-2.38, 1.16, -0.51], [1.61, -2.42, 0.93], [-1.47, 1.31, -2.65]]}]}, "structure": {"cell": {"a": 10.691, "b": 7.748, "c": 7.288}, "sites": [["Ag", "4a", 0, 0, 0], ["Nb", "4b", 0, 0.5, 0], ["Se", "8g", 0.2127, 0.2351, 0.25], ["O", "4c", 0, 0.5829, 0.25], ["O", "8g", 0.1462, 0.0406, 0.25], ["O", "16h", 0.1318, 0.3287, 0.0665]], "relaxed_in": "r²SCAN+rVV10", "starting_structure": "a measured one from the Crystallography Open Database"}, "ground_state": {"method": "r²SCAN+rVV10", "program": "dft", "energy_above_hull_meV_per_atom": 0, "magnetic_order": "none"}, "notes_on_the_results": {"notes": ["The field's k-mesh was a little too coarse. So HSE06's response is corrected by two thirds of the change that r²SCAN shows from that mesh to a converged one, since HSE06's electronic permittivity changed by about that share in our tests. Uncorrected, the mean electronic permittivity is 4.25.", "Light that passes straight through the layers has indices of 2.067 and 2.219, which differ by 0.152.", "The structure's stability wasn't tested in HSE06. In r²SCAN+rVV10 a vibration at Γ is imaginary, at 113i cm⁻¹."]}, "run_times": {"this_property": ["HSE06 single point (22 atoms, 16 k-points): 24 s on 16 vCPUs (AMD EPYC).", "HSE06 DFPT permittivity and Born charges with their ground state (22 atoms, 16 k-points): 14 min on 16 vCPUs (AMD EPYC).", "r²SCAN DFPT permittivity and Born charges with their ground state (22 atoms, 16 k-points): 76 s on 16 vCPUs (AMD EPYC).", "r²SCAN DFPT permittivity and Born charges with their ground state (22 atoms, 48 k-points, further k-points of its own for the field's response): 42 s on 16 vCPUs (AMD EPYC).", "Together these used 4.3 vCPU-hours."]}}